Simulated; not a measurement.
{"title": "The resistivity that dilute Pt adds to Mo", "method": "Plane-wave PAW DFT in our DFT code, at 570 eV with a Fermi–Dirac smearing of 0.1 eV. In a small cell of 64 sites, r²SCAN relaxed each defect from one or more shaken starts with no symmetry, and the lowest end was searched for lower electronic and magnetic states in each functional but LAK, which is run without spin, and only where r²SCAN finds no moment. A moment that gains under 0.01 eV is dropped. That form, and up to two within 0.2 eV of it, were then relaxed with their symmetry held in a large cell of 216 sites at the crystal's own lattice, which chose between them. The resistivity is that of a lone defect in the infinite metal, to all orders in the large cell's self-consistent potential (on 4×4×4 k-points), and is averaged over its equivalent sites and orientations. One at.% is one defect for each 100 of the crystal's atoms. PBEsol, RPBE and LAK take the same structure, scaled to their own volume of the crystal. It's the cold, dilute limit, with no phonons, clusters or Kondo effect, and with no spin–orbit coupling unless that is named.", "our tests": "In our r²SCAN tests on about ten symmetric defects in six good metals, a denser mesh or a smearing of 0.04 eV changed the resistivity by at most 2%, and a cell of half the size by at most 4% (or 5% for one very weak scatterer). On 28 impurities' places, about twice as many fresh starts of the same kinds found nothing lower by more than about 0.01 eV, but other kinds of start often did. The functionals' spread is no bound on the error. Where H, B, C, N, O, F, P, S, Cl or Ar stands for a host atom, it was also searched from farther off that site. That found a lower form or pair at about one site in five, as their records say. Other guests had that search only in a few roomy hosts. About 600 of the searched sites also had a wider search in VASP, which led to a still lower form or pair at about 4% of them, so some of the rest probably have one too.", "lab check": "This method passed its lab check on elemental metals. The main method differed from the measured residual resistivities of 67 solutes and vacancies, in 12 elemental metals, by 30% on average, where our limit for passing is 35%. The 6 vacancies were off by a factor of 1.6 on average (5 too high), and the 12 solutes in cobalt by a factor of 1.6 on average (11 too low). The worst was a magnetic solute, too low by a factor of 4.9 in r²SCAN, but within a quarter in three other functionals. The main method differed from 6 less certain values, among them Ru's only two, by a factor of 2.3 on average. We found no measurement for Rh, Ir or a compound.", "host": {"formula": "Mo", "structure": "bcc", "space group": "Im-3m (229)", "a, b and c in r²SCAN, Å": [3.151, 3.151, 3.151]}, "defects": [{"defect": "Pt on the Mo site", "the added resistivity in the dilute limit, in µΩ·cm per at.%, as a mean over directions": {"r²SCAN": 6.96, "PBEsol": 6.77, "RPBE": 7.0, "LAK": 7.32}, "the methods' range, as % of their mean": 8, "that resistivity from the small cell, in r²SCAN": {"relaxed": 6.77, "with the host's atoms left on their sites": 5.75, "relaxed, with spin–orbit coupling": 6.93}, "the relaxed defect, in r²SCAN": {"nearest atoms' distances from it, Å (and those of their sites in the perfect crystal)": ["8 Mo at 2.79 (2.73)", "6 Mo at 3.09 (3.15)"], "largest move of a host atom, Å": 0.06, "swelling of the crystal at a fixed number of sites, Å³, from the stress": -0.3, "Bader charge, e": -1.35}, "search": {"starts": 1}}], "series": ["The resistivity of Pt in place of an atom in conductors for wiring", "The resistivity of foreign atoms on the Mo site of Mo"], "structures, in r²SCAN": {"crystal": {"primitive vectors, Å": [[-1.5755, 1.5755, 1.5755], [1.5755, -1.5755, 1.5755], [1.5755, 1.5755, -1.5755]], "atoms, Å": ["Mo 0 0 0"], "supercell, in primitive vectors": [[6, 0, 0], [0, 6, 0], [0, 0, 6]]}, "Pt on the Mo site": {"place in the crystal, Å": [0.0, 0.0, 0.0], "nearest atoms, from there": ["Pt 0 0 0", "Mo 1.609 1.609 -1.609", "Mo -1.609 -1.609 1.609", "Mo 1.609 -1.609 1.609", "Mo -1.609 1.609 -1.609", "Mo -1.609 1.609 1.609", "Mo 1.609 1.609 1.609", "Mo 1.609 -1.609 -1.609", "Mo -1.609 -1.609 -1.609", "Mo 3.092 0 0", "Mo -3.092 0 0", "Mo 0 3.092 0", "Mo 0 0 3.092", "Mo 0 -3.092 0", "Mo 0 0 -3.092", "Mo 0 -3.153 3.153", "Mo 0 3.153 -3.153", "Mo -3.153 0 3.153", "Mo 3.153 3.153 0", "Mo 3.153 0 3.153", "Mo -3.153 3.153 0", "Mo 0 3.153 3.153", "Mo 0 -3.153 -3.153", "Mo 3.153 0 -3.153", "Mo 3.153 -3.153 0", "Mo -3.153 0 -3.153", "Mo -3.153 -3.153 0"]}}, "run_times": ["r²SCAN relaxation of the perfect crystal in our DFT code (1 atoms): 5 s on 8 vCPUs (AMD EPYC).", "r²SCAN relaxations from several starts, without symmetry, in our DFT code (64 atoms): 606 s on 16 vCPUs (AMD EPYC).", "r²SCAN search for lower electronic states in our DFT code (64 atoms): 765 s on 16 vCPUs (AMD EPYC).", "PBEsol stresses of the perfect crystal, for its volume, in our DFT code (1 atoms): 10 s on 8 vCPUs (AMD EPYC).", "PBEsol search for lower electronic states in our DFT code (64 atoms): 209 s on 16 vCPUs (AMD EPYC).", "RPBE stresses of the perfect crystal, for its volume, in our DFT code (1 atoms): 6 s on 8 vCPUs (AMD EPYC).", "RPBE search for lower electronic states in our DFT code (64 atoms): 216 s on 16 vCPUs (AMD EPYC).", "r²SCAN relaxation in our DFT code (216 atoms): 199 s on 16 vCPUs (AMD EPYC).", "r²SCAN residual resistivity in our DFT code, 3 runs (64 to 216 atoms): 42 to 673 s each on 16 vCPUs (AMD EPYC).", "PBEsol residual resistivity in our DFT code (216 atoms): 266 s on 16 vCPUs (AMD EPYC).", "RPBE residual resistivity in our DFT code, in which at least one calculation stopped for want of memory: 262 s on 16 vCPUs (AMD EPYC).", "RPBE residual resistivity in our DFT code (216 atoms): 31 s on one H200.", "LAK stresses of the perfect crystal, for its volume, in our DFT code (1 atoms): 7 s on 8 vCPUs (AMD EPYC).", "LAK residual resistivity in our DFT code, in which at least one calculation stopped for want of memory: 187 s on 16 vCPUs (AMD EPYC).", "LAK residual resistivity in our DFT code (216 atoms): 25 s on one H200.", "r²SCAN+SOC residual resistivity in our DFT code (64 atoms): 326 s on 16 vCPUs (AMD EPYC).", "r²SCAN single point on the perfect supercell in our DFT code, 2 runs (64 to 216 atoms): 11 to 58 s each on 16 vCPUs (AMD EPYC).", "PBEsol single point on the perfect supercell in our DFT code (216 atoms): 51 s on 16 vCPUs (AMD EPYC).", "RPBE single point on the perfect supercell in our DFT code (216 atoms): 58 s on 16 vCPUs (AMD EPYC).", "r²SCAN stresses of the perfect crystal, for its volume, in our DFT code (1 atoms): 6 s on 8 vCPUs (AMD EPYC)."]}